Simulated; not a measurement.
{"step": "cyclo[CCCHCHCHCH]* + O* → cyclo[CCCCHCHCH]* + OH*", "face": "Ir(211)", "about": "Part of a network of reactions for the thermal atomic layer deposition of Ir on itself. The slab was cut from the crystal at rev-vdW-DF2's lattice (a = 3.859 Å), and is 8.5 Å thick, with its lowest 50% of atoms held. It has (111) terraces three atoms wide, between (100) steps. In rev-vdW-DF2's tests of this slab with Cl, CO and an adatom, a finer k-mesh than the energies' moved an energy of adsorption by up to 0.008 eV (0.4%), a wider cell (where the site was the same) by 0.009 eV (0.5%), and more held layers by 0.02 eV (1.2%), where the percentages are of those energies' mean size.", "method": "Plane-wave PAW DFT in our DFT code. rev-vdW-DF2 made the structures and vibrations, from starts that learned potentials proposed, and r²SCAN+rVV10, optB88-vdW and RPBE are single points on those structures. optB88-vdW is close kin to rev-vdW-DF2, so their agreement shows little, and RPBE has no dispersion, so it binds large fragments too weakly. A star marks what is adsorbed. Each fragment is alone in its cell on a clean face, where a film that grows is crowded and rough. Energies are electronic, with no zero-point energy unless they say so. The slab is Ir72, with its lowest 36 atoms held, in a cell of 1.09 nm² by 27.5 Å, with a dipole correction. Its k-mesh is 2×2 shifted for structures and 3×3 shifted for energies, which are extrapolated from a Gaussian smearing of 0.2 eV. Each energy had a search for lower electronic states. rev-vdW-DF2's also tested for a magnet, and the other methods have spin only where it found one. Wavenumbers are with the slab held still, so by the reduced mass the stretch of a bond to one of its atoms is too low, by up to about half where that atom is much the lighter. Reactants and products are each at their lowest found, and apart, from runs that aren't among those timed here. Atoms count as bonded within 1.22 times the sum of their covalent radii plus 0.1 Å, and hollows of different stacking aren't told apart.", "search": "The learned potential PET-MAD began 18 scans and 40 guesses with the bonds half made, and refined the lowest, which it also tried at 24 other places. Another learned potential climbed from 32 copies of the lowest tops. DFT tried 3 of the lowest paths, and a lower one may exist. Moves between sites and conformers are taken to be faster than the step. One calculator jumped between all these structures, which is the likely cause of any warning on its trajectory's energy.", "known_errors": ["Against 15 barriers of small molecules on Ru, Rh, Ir and NiAl, derived from measurements (three are those of functionals that match molecular beams, one of them RPBE), the mean absolute error was 0.41 eV (46% of the mean size) in rev-vdW-DF2, 0.50 (55%) in r²SCAN+rVV10, 0.35 (39%) in optB88-vdW and 0.16 (18%) in RPBE. On average rev-vdW-DF2 put the 7 from the gas 0.56 eV (77%) too low, the 5 splittings on the surface 0.29 eV (31%) too low and the 3 recombinations 0.28 eV (22%) too high. In rev-vdW-DF2, 29 differences between them of over 0.2 eV (0.87 on average) were 58% off, and 86% had the right sign. So rev-vdW-DF2 missed our pass mark (0.2 eV and 25%, with differences under 50% off and 85% right in sign). RPBE met it. Trends between faces are barely tested. No measured case had a halogen, a precursor or a large ligand, or was on Mo or a silicide.", "A random 162 steps were searched again on PET-MAD alone, about three times as hard and from another seed. In rev-vdW-DF2 its top was over 0.1 eV lower (about 14% of a typical barrier) in 24, and that much higher in 11. Only 10 of the lower ones were converged saddles that lead to the products, and those were at most 0.5 eV lower.", "As a test of the program alone, VASP made r²SCAN+rVV10 single points on the same structures for 1099 steps of smaller fragments without spin. Its barriers differed from our DFT code's by a mean 0.004 eV (0.6% of their mean size), and by at most 0.03."], "outcome": "The top is a saddle that was converged on DFT's forces, with a negative curvature along its mode. DFT relaxations from its two sides gave the structures before and after it. Those could stop at 0.05 eV/Å, so either may be a shelf and no true minimum.", "top_above_the_reactants_eV": {"rev-vdW-DF2": 1.79, "r²SCAN+rVV10": 1.92, "optB88-vdW": 1.82, "RPBE": 1.78, "range": "0.14 eV, 8% of their mean size (0.13 eV without RPBE)"}, "reaction_energy_eV": {"rev-vdW-DF2": 0.16, "r²SCAN+rVV10": 0.18, "optB88-vdW": 0.14, "RPBE": 0.09, "range": "0.09 eV, 63% of their mean size (0.04 eV without RPBE)", "signs": "agree"}, "rates": {"about": "By transition-state theory, at kT/h over the highest in free energy of the top and the two sides, with no tunnelling, diffusion or count of equivalent paths. Where two fragments meet, a constant is per site, and is to be multiplied by both coverages. The adsorbate's atoms vibrate harmonically on a rigid slab, with imaginary modes and those under 50 cm⁻¹ raised to that, which understates the entropy of what is loosely bound.", "°C": [200, 300, 400], "forward": {"rev-vdW-DF2_zero_point_change_to_the_top_eV": -0.13, "rev-vdW-DF2_prefactor_over_the_top_at_300_°C_per_s": "8.8e+12", "log10_rate_constant_per_s": {"rev-vdW-DF2": [-4.8, -1.6, 0.6], "r²SCAN+rVV10": [-6.1, -2.7, -0.4], "optB88-vdW": [-5.1, -1.9, 0.3], "RPBE": [-4.7, -1.6, 0.6], "range": [1.4, 1.1, 1.0], "range_without_RPBE": [1.3, 1.1, 1.0]}}, "backward": {"rev-vdW-DF2_zero_point_change_to_the_top_eV": -0.11, "rev-vdW-DF2_prefactor_over_the_top_at_300_°C_per_s": "1.9e+12", "log10_rate_constant_per_s": {"rev-vdW-DF2": [-4.0, -1.1, 0.9], "r²SCAN+rVV10": [-5.1, -2.1, 0.1], "optB88-vdW": [-4.5, -1.6, 0.5], "RPBE": [-4.7, -1.7, 0.4], "range": [1.1, 1.0, 0.8], "range_without_RPBE": [1.1, 1.0, 0.8]}}}, "in_rev-vdW-DF2": {"apart": {"cyclo[CCCHCHCHCH]*": "C to 2 Ir (×2); C to 1 Ir (×2)", "O*": "O to 2 Ir", "cyclo[CCCCHCHCH]*": "C to 2 Ir (×2); C to 1 Ir", "OH*": "O to 2 Ir"}, "along_the_path": {"before": {"eV_against_the_top_on_the_structures_mesh": -1.06, "parting_C3–H4_Å": 1.09, "forming_H4–O11_Å": 2.29, "bonded": "C to 2 Ir (×2); C to 1 Ir (×2); O to 1 Ir"}, "top": {"eV_against_the_top_on_the_structures_mesh": 0.0, "parting_C3–H4_Å": 1.61, "forming_H4–O11_Å": 1.08, "bonded": "C to 2 Ir (×2); C to 1 Ir (×2); O to 1 Ir"}, "after": {"eV_against_the_top_on_the_structures_mesh": -0.05, "parting_C3–H4_Å": 2.18, "forming_H4–O11_Å": 0.99, "bonded": "C to 2 Ir (×2); C to 1 Ir (×2); O to 1 Ir"}}, "at_the_top": {"bonds_to_the_slab_Å": {"C1–Ir(s)": [2.03, 2.19], "C2–Ir(s)": [2.05, 2.18], "C3–Ir(s)": [2.09], "C9–Ir(s)": [2.32], "O11–Ir(s)": [1.87]}, "own_bonds_Å": {"C1–C2": 1.44, "C2–C3": 1.42, "C3–C5": 1.43, "C5–C7": 1.38, "C1–C9": 1.43, "C7–C9": 1.44}, "bader_charge_e": -0.92, "bader_charges_e": {"C1": -0.21, "C2": -0.2, "C3": -0.23, "C5": 0.01, "C7": -0.01, "C9": -0.07, "O11": -0.86}, "work_function_eV": {"clean": 5.53, "with_it": 5.06}, "d_band_centre_of_the_bonded_atoms_when_clean_eV": -2.03, "largest_move_of_a_slab_atom_Å": 0.12, "wavenumbers_cm-1": "344i 105 134 156 243 250 275 362 403 478 535 599 636 667 721 843 894 902 926 933 1007 1034 1104 1143 1230 1273 1321 1399 1449 1669 3068 3075 3090", "structure_Å": "C1 0.00 0.00 0.61; C2 -1.18 0.83 0.63; C3 -2.11 0.73 1.69; H4 -3.40 1.67 1.87; C5 -1.75 -0.04 2.85; H6 -2.45 -0.10 3.69; C7 -0.57 -0.74 2.89; H8 -0.30 -1.31 3.78; C9 0.31 -0.80 1.75; H10 1.30 -1.25 1.85; O11 -4.38 2.10 1.76; Ir(s) 0.72 -0.08 -1.29; Ir(s) -0.77 -1.98 0.07; Ir(s) -1.43 1.65 -1.24; Ir(s) -2.97 -0.27 0.07; Ir(s) -5.03 1.58 0.08"}}, "run_times": ["a search for a fragment's poses with the learned potential PET-MAD (82 atoms): 672 s on 16 vCPUs (Intel Xeon).", "a search for a step's saddles with the learned potential PET-MAD (83 atoms): 833 s on 16 vCPUs (Intel Xeon).", "rev-vdW-DF2 search for a saddle and its ends in our DFT code, with the learned potential PET-MAD choosing the steps, 2 runs (83 atoms): 1,094 to 1,117 s each on 16 vCPUs (AMD EPYC, Intel Xeon).", "rev-vdW-DF2 relaxation of a slab in our DFT code (72 atoms): 37 s on 16 vCPUs (AMD EPYC).", "rev-vdW-DF2 single point on a slab in our DFT code, with a search for lower electronic states, 3 runs (72 to 83 atoms): 43 to 546 s each on 16 vCPUs (AMD EPYC).", "r²SCAN+rVV10 single point on a slab in our DFT code, with a search for lower electronic states, 2 runs (72 to 83 atoms): 194 to 302 s each on 16 vCPUs (AMD EPYC).", "optB88-vdW single point on a slab in our DFT code, with a search for lower electronic states, 2 runs (72 to 83 atoms): 76 to 81 s each on 16 vCPUs (AMD EPYC, Intel Xeon).", "RPBE single point on a slab in our DFT code, with a search for lower electronic states, 2 runs (72 to 83 atoms): 53 to 94 s each on 16 vCPUs (AMD EPYC, Intel Xeon).", "searches for saddles and their ends with a learned potential, and not DFT (83 atoms): 19 s on one shared H100.", "rev-vdW-DF2 force constants of an adsorbate by finite differences in our DFT code, 2 runs (83 atoms): 773 to 873 s each on 16 vCPUs (AMD EPYC, Intel Xeon)."]}